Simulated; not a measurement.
{"material": "amorphous As₂₀In₈Se₄₆Te₂₆", "nominal_atomic_percent": {"As": 20.0, "In": 8.0, "Se": 46.0, "Te": 26.0}, "how_its_cells_were_made": "A learned potential (a NEP) cooled 6 melts of about 100 atoms (starting temperature 1200 K) at 0.7 K/ps, under 0.3 GPa, and another, PET-MAD, annealed them. VASP, in r²SCAN+rVV10 without spin, then relaxed each glass's atoms and volume at 0 K. The melts were cooled under a load, which was chosen to bring six trial glasses near their measured densities. So fast a quench leaves more disorder than a real glass has, and the composition may really crystallise or unmix.", "cells": 6, "density": {"method": "The volume that VASP's r²SCAN+rVV10 gave after the learned potential's quench.", "known_error": "It was about 4% under the measured density in 32 chalcogenide glasses and films.", "g_per_cm3": 5.03}, "thermal_conductivity": {"method": "Calculated by the harmonic theory of Allen and Feldman, in r²SCAN+rVV10 without spin, by our plane-wave PAW DFT code. That relaxed each cell's atoms again at its volume, to 0.003 eV/Å, and found its force constants by perturbation theory, at 300 eV and Γ. They were interpolated to 4×4×4 wavevectors, with the long-ranged forces of the Born charges. Those forces are left out in cells 3 and 4, where the filled and empty levels at that k-point, which may be a defect's, lie within 0.5 eV, and the levels there are smeared by 0.05 eV. A mode's diffusivity sums its couplings to the others by the heat flux, and we gave that sum's delta function a Gaussian's standard deviation of 0.32 to 0.35 meV, which is four spacings of the lower half of the modes. The modes have Bose–Einstein statistics, and the structure is frozen at every temperature. Anharmonicity, the long free paths of sound waves, any electrons' heat and a film's interfaces are left out.", "known_error": "It usually reads low, and it failed its check on changes. For about 35 chalcogenide glasses and films at room temperature, it gave a median of about 0.75 of the measured value, and 0.6 to 1.15 for eight in ten. Most bulk selenides read about 0.7, as did Ge₂Sb₂Te₅, the best-measured film, while one laboratory's films and two Te-rich glasses mostly read high. It followed the changes among bulk Ge–Ga–Se glasses, but among like tellurides it did worse than assuming none. Other temperatures are unchecked, and many such glasses soften or crystallise below 600 K.", "numerical_tests": "In tests on about ten chalcogenide cells, another k-point moved the value at 300 K by up to 4%, and the recommended 500 eV by about 1% at most. Leaving out the Born charges' forces lowered it by 2 to 6%. VASP's force constants, with our own sum, gave 7% more in one cell. Twice the atoms moved GeSe₂'s by −1 ± 3%.", "cautions": ["Some of these results are doubtful; see the notes after them."], "at_300_k_w_per_m_k": 0.141, "its_standard_error_over_the_cells": 0.002, "by_cell_at_300_k_w_per_m_k": {"1": 0.143, "2": 0.137, "3": 0.14, "4": 0.147, "5": 0.145, "6": 0.137}, "thermal_diffusivity_at_300_k_mm2_per_s": 0.11, "by_temperature_w_per_m_k": {"100 K": 0.131, "150 K": 0.137, "200 K": 0.14, "250 K": 0.141, "300 K": 0.141, "400 K": 0.142, "500 K": 0.142, "600 K": 0.143}, "notes_on_the_results": {"cautions": ["In cells 2 and 5, some interpolated modes away from Γ are imaginary, and are left out."]}}, "minimum_thermal_conductivity": {"method": "Cahill and Pohl's formula, for comparison, with the speeds of sound from Voigt's averages of VASP's r²SCAN+rVV10 elastic constants. For those a learned potential proposed how the ions follow a strain.", "known_error": "It reads high. For about 35 chalcogenides, the value at 300 K was a median 1.3 times the measured one, and 1.1 to 2.1 for eight in ten. Such cells' Young's moduli average about 14% under the measured ones, so the speeds are probably a little low.", "longitudinal_and_transverse_speeds_km_per_s": [2.25, 1.2], "at_300_k_w_per_m_k": 0.26, "at_high_temperature_w_per_m_k": 0.26}, "thermodynamics": {"method": "Our harmonic sums over the same r²SCAN+rVV10 modes of our DFT code, at constant volume.", "known_error": "They weren't checked against measurements. They leave out anharmonicity, expansion, the glass transition and the configurational entropy.", "heat_capacity_j_per_g_k": {"100 K": 0.201, "150 K": 0.231, "200 K": 0.245, "250 K": 0.252, "300 K": 0.256, "400 K": 0.261, "500 K": 0.263, "600 K": 0.264}, "vibrational_entropy_at_300_k_j_per_k_and_mole_of_atoms": 45.0, "zero_point_energy_mev_per_atom": 22.6}, "vibrations": {"method": "Our sums over the same harmonic r²SCAN+rVV10 modes and Allen–Feldman diffusivities of our DFT code, with the cells pooled. A participation ratio is 1 where all atoms share a mode's energy equally.", "known_error": "They weren't checked against measurements. In four cells of various glasses, VASP's wavenumbers agreed within about 5 cm⁻¹ (root mean square). So small a cell describes the lowest band poorly, and overstates a localised mode's participation ratio.", "columns": ["per cent of the modes", "their mean diffusivity in mm²/s", "per cent of the conductivity at 300 K", "their mean participation ratio at Γ", "per cent of the infrared intensity at Γ, by the Born charges of cells 1, 2, 5 and 6"], "by_wavenumber_per_cm": {"0 to 20": [3.1, 0.434, 12.8, 0.37, 0.4], "20 to 40": [10.6, 0.262, 26.3, 0.46, 2.5], "40 to 60": [13.3, 0.189, 23.8, 0.47, 4.3], "60 to 80": [12.6, 0.137, 16.3, 0.43, 6.8], "80 to 100": [10.1, 0.092, 8.7, 0.37, 7.5], "100 to 120": [7.2, 0.056, 3.7, 0.26, 5.7], "120 to 140": [4.7, 0.033, 1.4, 0.16, 5.6], "140 to 160": [4.9, 0.025, 1.1, 0.12, 8.4], "160 to 180": [5.7, 0.022, 1.1, 0.11, 9.9], "180 to 200": [6.0, 0.025, 1.3, 0.12, 14.9], "200 to 220": [7.1, 0.026, 1.6, 0.14, 13.3], "220 to 240": [6.1, 0.019, 1.0, 0.11, 9.6], "240 to 260": [5.4, 0.014, 0.6, 0.09, 7.1], "260 to 280": [2.9, 0.01, 0.3, 0.07, 4.0]}}, "dielectric_response": {"method": "Perturbation theory in r²SCAN+rVV10 by our DFT code, on one shifted k-point, with the ions' part from the harmonic modes at Γ. One soft mode can dominate that part in a cell, so these are medians over cells 1, 2, 5 and 6.", "known_error": "These weren't checked against measurements, and defect levels in a quenched cell's gap can inflate them. In 99 chalcogenide cells the electronic constant was a median 6% above that of a method in VASP, and the static one 9%. In cells 1, 2, 5 and 6, the program warned that the k-points may be too few for this response.", "electronic_dielectric_constant": 10.8, "static_dielectric_constant": 20.1, "mean_born_charges_e": {"As": 1.88, "In": 3.21, "Se": -1.63, "Te": 0.44}}, "run_times": ["r²SCAN+rVV10 relaxation, perturbation theory with a field and Allen–Feldman sums in our DFT code, 4 runs (100 atoms): 1,122 to 1,374 s each on 16 vCPUs (AMD EPYC).", "r²SCAN+rVV10 relaxation, perturbation theory and Allen–Feldman sums in our DFT code, 2 runs (100 atoms): 1,005 to 1,098 s each on 16 vCPUs (AMD EPYC)."]}